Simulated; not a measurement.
{"formula": "Ni5PtSe8", "space_group": "F-43m", "property": "band gap", "method": {"name": "HSE06, without phonons or spin–orbit coupling", "program": "dft", "known_error": "In our tests HSE06 left no gap in two magnets that are measured to have one of about 1 eV or more."}, "notes": ["The calculation keeps the crystal's symmetry, so it could miss a gap that needs orbitals or charges to order, or atoms to pair.", "The remaining notes are on the crystal's structure and ground state.", "Without a U, r²SCAN can turn an insulating sulfide or selenide with moments into a metal, as r²SCAN did GaV₄S₈ in our tests, though most such metals had no gap in HSE06 either."], "caution": "Some of these results are doubtful; see the notes after them.", "values": {"band_gap_eV": 0.0, "sizes_of_the_largest_moments_within_atomic_spheres_μB": {"Ni": 1.17, "Pt": 0.45, "Se": 0.13}}, "structure": {"cell": {"a": 10.038}, "sites": [["Ni", "4a", 0, 0, 0], ["Ni", "16e", 0.626, 0.626, 0.626], ["Pt", "4c", 0.25, 0.25, 0.25], ["Se", "16e", 0.3884, 0.3884, 0.3884], ["Se", "16e", 0.8667, 0.8667, 0.8667]], "relaxed_in": "r²SCAN", "starting_structure": "a calculated one from the Alexandria database"}, "ground_state": {"method": "r²SCAN", "program": "dft", "energy_above_hull_meV_per_atom": 41, "band_gap_eV": 0.0, "band_gap_with_spin_orbit_eV": 0.0, "magnetic_order": "ferrimagnetic"}, "notes_on_the_results": {"notes": ["Neither spin has a gap at the Fermi level in HSE06.", "The moments change markedly in HSE06: one on Ni is 1.17 μB, against 0.33 μB in r²SCAN.", "HSE06's run for the gap ends with other moments than the ground state's: the moment on one Pt goes from 0.09 to 0.45 μB.", "The remaining notes are on the crystal's structure and ground state.", "DFT often gives a metal weak moments that the real one lacks, so this one's may not be real."]}, "run_times": {"this_property": ["HSE06 single point with band energies, 2 runs (14 atoms, 4×4×4 k-mesh, bands at 4 k-points, spin-polarised): 9.8 to 17 min each on 16 vCPUs (Intel Xeon).", "PBEsol+U single point, 6 runs (14 atoms, 2×2×2 k-mesh, spin-polarised): 7 to 12 s each on 4 vCPUs (AMD EPYC), summing to 54 s.", "PBEsol+U search for the lowest filling of the orbitals (14 atoms, 2×2×2 k-mesh, spin-polarised, light settings): 15 s on 4 vCPUs (AMD EPYC).", "Together these used 7.3 vCPU-hours."]}}